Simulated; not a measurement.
{"material": "A free film of α (corundum, R-3c) Al2O3 with (0001) faces, 8 layers of cations thick, at its crystal's own lattice, with 1 × (3 O replaced by 2 N) on each face of the cell", "series": ["A free film of α (corundum, R-3c) Al2O3 with (0001) faces, 8 layers of cations thick, at its crystal's own lattice, with both faces ended alike. What changes is the ending."], "method": "Plane-wave PAW DFT in VASP 6.6.1, with static nuclei and a 600 eV cutoff, on a neutral periodic film of Al16O18N4 with 14 Å of vacuum and a dipole correction. It was cut from the crystal's r²SCAN+rVV10 structure (indexed on a cell of 4.750, 4.750 and 12.963 Å at 90.0°, 90.0° and 120.0°), with a face of 4.750 × 4.750 Å at 60.0°. Energies are on a 3×3 k-mesh. Levels are on a 4×4 one with Γ, which can miss a band's edge, and so are HSE06's energies, as differences from r²SCAN+rVV10's. One-shot HSE06 is HSE06's energy and levels on r²SCAN+rVV10's orbitals, without self-consistency. There is no vibrational energy, substrate or electrode. The learned potential PET-MAD, with an electrostatic term of ours, relaxed 1440 arrangements of a face on 3 cuts of the crystal, with the inside held, and then 100 whole films. It also relaxed 2 starts made from the forms that like films take at another thickness or strain, in a smaller cell or in a like compound. With steps from PET-MAD, r²SCAN+rVV10 relaxed 3 structures, and this is the lowest that keeps the phase. The others ended -0.18 and -0.20 eV from it. No larger cell was searched, and no other phase unless this film or a like one fell into it. Every atom was free, with no symmetry. The other functionals' values are single points on that structure and on its crystal's. By our own marks, a film keeps its phase if at most a twentieth of its middle layers' bonds break, as few are new, and as vectors they lie within 0.35 Å of the crystal's on average. A bond that moves by over 1.2 Å counts as broken.", "known_errors": ["We have no measured energy for this sort of ending.", "The crystals' ionisation energies in HSE06, one-shot or self-consistent, against 9 from photoemission on oxides and GaN: 7% off on average (our mark is 10%), and 3 are too large in size; the changes between them are 71% off (mark 50%), and 24 of 27 go the right way. This missed our marks.", "A search with twice the effort, from another seed, found a lower form, by over 0.02 J/m², in 3 of 34 films with an ending or moved ions that keep their phase. The largest gain was 0.09 J/m², or 8% of their mean surface energy.", "The records give the forms so found, but a film with no such start may have missed as much.", "In PBEsol, Quantum ESPRESSO's energies for each area differ from VASP's by 1.1% on average, in 82 of our bare films.", "On average over the 27 of our bare Al2O3 films that had both, one-shot HSE06 differs from self-consistent HSE06 by 0.2% in the energy for each area, +0.06 eV (+0.8%) in the ionisation energy and -0.01 eV (-0.2%) in the gap."], "doubts": ["Some of these results are doubtful; see the notes after them."], "thickness_at_the_crystal's_density_nm": 1.73, "r²SCAN+rVV10_phase": "Of the 72 bonds that its middle has as cut, it has broken 3, and it has made 3 new. As vectors they lie 0.16 Å from the crystal's. The coordination there is 5.7. So it keeps its phase. It is only metastable, as another film that was found lies 0.20 eV a cell (12 meV per cation) lower in r²SCAN+rVV10, at the same lattice. Of the 72 bonds that that one's middle has as cut, it has broken 2, and it has made 4 new. As vectors they lie 0.20 Å from the crystal's. The coordination there is 5.6. So it has left its phase, as it was cut. Of the compound's crystals that we calculated, each turned and strained to fit, the nearest to its middle is α (corundum, R-3c), with the atoms a root-mean-square 0.13 Å off. So it may be the same phase turned or shifted.", "energies": {"about": "The film's energy over that of its crystal and the gases, for the area of its two faces, so it's their mean. The cell takes up 4 NH3 and gives off 6 H2O, as free molecules at 0 K.", "surface_energy_J_per_m2": {"r²SCAN+rVV10": 8.529, "r²SCAN": 8.206, "PBEsol": 7.526, "LDA": 8.147, "one-shot HSE06": 7.558, "spread_as_percent_of_the_main_value": 12}, "the_compound's_usual_phase": "α (corundum, R-3c)", "the_film's_energy_over_that_phase's_crystal_and_the_gases_meV_per_cation": {"r²SCAN+rVV10": 1300.0, "r²SCAN": 1250.7, "PBEsol": 1147.2, "LDA": 1241.8, "one-shot HSE06": 1152.0}, "coverage": "5.12 × (3 O replaced by 2 N) per nm²", "energy_of_the_change_from_the_bare_film_eV": {"for": "each (3 O replaced by 2 N)", "r²SCAN+rVV10": 7.778, "r²SCAN": 7.667, "PBEsol": 6.918, "LDA": 7.464, "one-shot HSE06": 7.089, "methods_agree_on_the_sign": "yes"}}, "r²SCAN+rVV10_stress": {"about": "The film's stress beyond its crystal's, as the mean of its two faces. It's positive where a face would shrink, and x is along the cell's first axis.", "surface_stress_N_per_m": {"xx": -9.41, "yy": -7.18, "xy": 1.8}}, "levels_eV": {"the_top's_vacuum_over_the_bottom's": {"r²SCAN+rVV10": 1.21, "r²SCAN": 1.21, "PBEsol": 1.17, "LDA": 1.15}, "about_the_edges": "Against the vacuum beside each face. The film's own edges are its last filled and first empty levels, wherever in the film they lie. The crystal's edges are those of the bulk, placed by the mean potential at the middle layers' cations, so they leave out surface states and confinement.", "the_film's_own_edges": {"r²SCAN+rVV10": {"top": {"ionisation_energy": 6.83, "electron_affinity": 4.09}, "bottom": {"ionisation_energy": 5.61, "electron_affinity": 2.88}, "gap": 2.73}, "one-shot HSE06": {"top": {"ionisation_energy": 7.48, "electron_affinity": 3.89}, "bottom": {"ionisation_energy": 6.27, "electron_affinity": 2.68}, "gap": 3.59}}, "the_crystal's_edges": {"r²SCAN+rVV10": {"top": {"ionisation_energy": 8.8, "electron_affinity": 1.61}, "bottom": {"ionisation_energy": 7.59, "electron_affinity": 0.4}, "gap": 7.19}, "one-shot HSE06": {"top": {"ionisation_energy": 9.61, "electron_affinity": 1.47}, "bottom": {"ionisation_energy": 8.4, "electron_affinity": 0.26}, "gap": 8.14}}, "change_in_the_crystal's_ionisation_energy_from_the_bare_film_as_the_faces'_mean": {"r²SCAN+rVV10": 1.43, "one-shot HSE06": 1.43, "methods_agree_on_the_sign": "yes"}}, "r²SCAN+rVV10_structure": {"about": "Coordinations are Hoppe's effective ones, with their weighted bond lengths. An anion's charge is Bader's, with its hydrogens'. A face's anions are those down to 1.2 Å under its outer layer of cations. As cut, each layer has cations at more than one height, and the spacings are between the layers' mean heights, not between single planes.", "space_group_within_0.05_A": "P1", "its_cut_leaves_two_like_faces": true, "the_crystal": {"coordination": 5.8, "bond_A": 1.899, "bader_charge_e": 2.52, "anions": ["6 O on 4 cations at 1.91 Å, -1.68 e"]}, "layers_of_cations_from_the_top": {"coordination": [4.3, 5.3, 5.7, 5.8, 5.8, 5.4, 4.6, 3.9], "bond_A": [1.82, 1.893, 1.914, 1.899, 1.896, 1.88, 1.893, 1.82], "bader_charge_e": [2.44, 2.47, 2.51, 2.52, 2.52, 2.5, 2.47, 2.44]}, "spacings_between_them_A": [2.102, 2.22, 2.151, 2.134, 2.341, 1.621], "their_changes_from_the_crystal's_percent": [-33.8, -2.7, 2.8, -0.4, -1.2, 8.3, -25.0], "each_face's_anions_and_any_foreign_ones_inside": {"top": ["1 N on 5 cations at 1.95 Å, -2.40 e", "2 O on 3 cations at 1.82 Å, -1.65 e"], "bottom": ["1 N on 3 cations at 1.83 Å, -2.36 e", "2 O on 3 cations at 1.84 Å, -1.67 e"], "inside": ["1 N on 4 cations at 1.88 Å, -2.35 e", "1 N on 5 cations at 1.94 Å, -2.40 e"]}, "cell_A": [[4.75, 0.0, 0.0], [2.375, 4.113, 0.0], [0.0, 0.0, 29.6]], "fractional_positions": {"O": "0.5799 0.9690 0.7629; 0.9451 0.3306 0.7622; 0.3173 0.0163 0.6861; 0.9976 0.3155 0.6149; 0.6889 0.0029 0.6138; 0.3005 0.6946 0.6136; 0.3585 0.9744 0.5411; 0.6644 0.3622 0.5410; 0.9702 0.6692 0.5407; 0.0272 0.3335 0.4686; 0.6376 0.0282 0.4679; 0.3332 0.6421 0.4675; 0.7051 0.2986 0.3953; 0.9979 0.6831 0.3953; 0.2957 0.0110 0.3946; 0.6940 0.9408 0.3237; 0.6776 0.9813 0.2425; 0.3921 0.6102 0.2371", "Al": "0.8802 0.0330 0.7394; 0.2789 0.2995 0.7306; 0.6580 0.6600 0.7174; 0.9896 0.0032 0.6559; 0.3374 0.3387 0.6453; 0.6635 0.6687 0.5860; 0.9981 0.0012 0.5687; 0.3307 0.3348 0.5126; 0.6659 0.6677 0.4965; 0.9965 0.0043 0.4395; 0.3350 0.3342 0.4232; 0.6458 0.6764 0.3686; 0.0266 0.9569 0.3489; 0.4043 0.3123 0.2848; 0.6602 0.6749 0.2773; 0.0428 0.9710 0.2468", "N": "0.0207 0.6780 0.6984; 0.6338 0.3200 0.6924; 0.3981 0.6281 0.3221; 0.0348 0.2779 0.2833"}}, "notes_on_the_results": {"doubts": ["No barrier towards the lower film was calculated, so this one may only rest on a shoulder on the way there."]}, "run_times": ["a crystal's r²SCAN+rVV10 relaxation in VASP, with steps from PET-MAD (10 atoms): 409 s on 8 vCPUs (AMD EPYC).", "a search of the faces with the learned potential PET-MAD, 9 runs (38 to 40 atoms): 109 to 226 s each on 16 vCPUs (AMD EPYC, Intel Xeon).", "a film's r²SCAN+rVV10 relaxation in VASP, with steps from PET-MAD, 4 runs (38 to 40 atoms): 328 to 428 s each on 16 vCPUs (AMD EPYC).", "relaxations with the learned potential PET-MAD, 3 runs (38 to 40 atoms): 27 to 32 s each on 8 vCPUs (AMD EPYC, Intel Xeon).", "a film's single points in VASP, in r²SCAN+rVV10, r²SCAN, PBEsol and the LDA, with Bader's charges by critic2, 2 runs (38 to 40 atoms): 370 to 390 s each on 16 vCPUs (AMD EPYC, Intel Xeon).", "a film's one-shot HSE06 single point in VASP, after one in r²SCAN+rVV10, 2 runs (38 to 40 atoms): 347 to 547 s each on 16 vCPUs (AMD EPYC).", "a crystal's single points in VASP, in r²SCAN+rVV10, r²SCAN, PBEsol and the LDA, with Bader's charges by critic2, 2 runs (10 atoms): 139 to 185 s each on 8 vCPUs (AMD EPYC).", "a crystal's one-shot HSE06 single point in VASP, after one in r²SCAN+rVV10 (10 atoms): 135 s on 16 vCPUs (AMD EPYC).", "a crystal's one-shot HSE06 single point in VASP, after one in r²SCAN+rVV10 (10 atoms): 212 s on 8 vCPUs (AMD EPYC).", "a crystal's r²SCAN+rVV10 relaxation in VASP, with steps from PET-MAD (10 atoms): 394 s on 16 vCPUs (Intel Xeon).", "a molecule's r²SCAN+rVV10 relaxation in VASP, and its single points in the other functionals, 2 runs (3 to 4 atoms): 344 to 457 s each on 16 vCPUs (AMD EPYC, Intel Xeon)."]}